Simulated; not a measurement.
{"formula": "Ca5PdAg2", "space_group": "Pbam", "property": "Bader charges", "method": {"name": "r²SCAN, with Bader's analysis of the density", "program": "our DFT code", "known_error": "In our tests on over 100 crystals, our DFT code's and VASP's mean charges of an element differed by 0.01 e in the median, and by about 0.3 e at most, in perchlorates, where our DFT code's match a calculation with all the electrons."}, "notes": ["Sites are numbered by element in the order of the structure's list, and are given only where an element's atoms differ by 0.05 e or more.", "A Bader charge is not an oxidation state: in a salt it's usually smaller, and in an alloy it also counts how the atoms share the space.", "Our own script averages the atoms' charges, and gives any maximum of the density on a bond between two like atoms of a non-metal or metalloid to those atoms.", "Electrons between the atoms, as in an electride, count as an atom's unless the density has a maximum there."], "values": {"mean_charges_e": {"Ca": 1.28, "Pd": -2.45, "Ag": -1.96}, "charges_of_unlike_sites_e": {"Ca1": 1.24, "Ca2": 1.31, "Ca3": 1.26}, "mean_basin_volumes_Å3": {"Ca": 17.2, "Pd": 49.2, "Ag": 48.0}}, "structure": {"cell": {"a": 7.936, "b": 12.646, "c": 4.602}, "sites": [["Ca", "2a", 0, 0, 0], ["Ca", "4g", 0.1558, 0.2979, 0], ["Ca", "4h", 0.1783, 0.5838, 0.5], ["Pd", "2c", 0, 0.5, 0], ["Ag", "4h", 0.0572, 0.8325, 0.5]], "relaxed_in": "r²SCAN", "starting_structure": "a calculated one from the Alexandria database"}, "ground_state": {"method": "r²SCAN", "program": "our DFT code", "energy_above_hull_meV_per_atom": 35, "magnetic_order": "none"}, "run_times": {"this_property": ["Our DFT code, r²SCAN single point with Bader charges (16 atoms, 192 k-points): 14 s on 16 vCPUs (AMD EPYC)."]}}